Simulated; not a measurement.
{"formula": "CaScIr", "space_group": "P4/nmm", "property": "Bader charges", "method": {"name": "r²SCAN, with Bader's analysis of the density", "program": "our DFT code", "known_error": "In our tests on over 100 crystals, our DFT code's and VASP's mean charges of an element differed by 0.01 e in the median, and by about 0.3 e at most, in perchlorates, where our DFT code's match a calculation with all the electrons."}, "notes": ["A Bader charge is not an oxidation state: in a salt it's usually smaller, and in an alloy it also counts how the atoms share the space.", "Our own script averages the atoms' charges, and gives any maximum of the density on a bond between two like atoms of a non-metal or metalloid to those atoms.", "Electrons between the atoms, as in an electride, count as an atom's unless the density has a maximum there.", "The values leave out spin–orbit coupling."], "values": {"mean_charges_e": {"Ca": 1.31, "Sc": 1.43, "Ir": -2.75}, "mean_basin_volumes_Å3": {"Ca": 15.9, "Sc": 11.7, "Ir": 42.3}}, "structure": {"origin_choice": 2, "cell": {"a": 4.365, "c": 7.334}, "sites": [["Ca", "2c", 0.25, 0.25, 0.3626], ["Sc", "2a", 0.75, 0.25, 0], ["Ir", "2c", 0.25, 0.25, 0.7886]], "relaxed_in": "r²SCAN", "starting_structure": "a calculated one from the Alexandria database"}, "ground_state": {"method": "r²SCAN", "program": "our DFT code", "energy_above_hull_meV_per_atom": 59, "magnetic_order": "none"}, "notes_on_the_results": {"notes": ["The remaining notes are on the crystal's structure and ground state.", "Spin–orbit coupling takes the ground state's density of states at the Fermi level from 0.33 to 0.23 per eV per atom."]}, "run_times": {"this_property": ["Our DFT code, r²SCAN single point with Bader charges (6 atoms, 640 k-points): 15 s on 4 vCPUs (AMD EPYC)."]}}